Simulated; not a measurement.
{"formula": "K6Be4O(CO3)6", "space_group": "R-3", "property": "elastic stiffness", "method": {"name": "r²SCAN, from the stresses under strains of about 1% with the atoms relaxed, at 0 K", "program": "dft", "known_error": "In our tests of r²SCAN on semiconductors and insulators without moments, the bulk modulus was typically 6% from the measured one (167 crystals), and the shear modulus 4%, mostly too high (57)."}, "notes": ["The constants are the independent ones, in Voigt's notation, with x along a and y in the plane of a and b.", "The first three moduli are a polycrystal's, as Hill's means of Reuss's and Voigt's bounds, and they give the sound speeds and the Debye temperature. The hydrostatic bulk modulus is a single crystal's, in the limit of zero pressure. The minimum conductivity is Cahill's estimate of what vibrations alone would carry in the same solid fully disordered, at high temperature, and isn't the crystal's.", "An elastically stable crystal can still have unstable vibrations.", "The remaining notes are on the crystal's structure and ground state.", "The gap in r²SCAN is typically 20 to 30% too narrow, by our tests."], "values": {"bulk_modulus_GPa": 31.3, "shear_modulus_GPa": 11.4, "young_modulus_GPa": 30.4, "poisson_ratio": 0.34, "elastically_stable": true, "elastic_constants_GPa": {"C11": 48.1, "C12": 20.5, "C13": 25.6, "C33": 42.3, "C44": 11.6, "C14": -3.1, "C15": 1.4}, "density_g_per_cm3": 2.17, "hydrostatic_bulk_modulus_GPa": 31.3, "bulk_modulus_bounds_GPa": [31.3, 31.3], "shear_modulus_bounds_GPa": [10.9, 11.9], "universal_anisotropy_index": 0.46, "bulk_over_shear_modulus": 2.76, "young_moduli_along_x_y_z_GPa": [30.5, 30.5, 23.2], "linear_compressibilities_along_x_y_z_per_TPa": [10.5, 10.5, 10.9], "longitudinal_sound_speed_km_per_s": 4.62, "transverse_sound_speed_km_per_s": 2.29, "mean_sound_speed_km_per_s": 2.57, "debye_temperature_K": 316, "minimum_lattice_thermal_conductivity_W_per_m_K": 0.88}, "structure": {"cell": {"a": 14.208, "c": 16.963}, "sites": [["K", "18f", 0.0302, 0.4563, 0.1074], ["K", "18f", 0.0468, 0.4483, 0.6286], ["Be", "6c", 0, 0, 0.1561], ["Be", "18f", 0.0316, 0.1209, 0.2859], ["C", "18f", 0.0191, 0.8289, 0.8509], ["C", "18f", 0.0512, 0.2018, 0.6368], ["O", "6c", 0, 0, 0.2547], ["O", "18f", 0.0281, 0.1994, 0.2177], ["O", "18f", 0.0372, 0.7643, 0.8901], ["O", "18f", 0.0395, 0.8477, 0.3241], ["O", "18f", 0.0482, 0.9253, 0.8778], ["O", "18f", 0.0471, 0.8804, 0.6435], ["O", "18f", 0.0509, 0.4579, 0.2609]], "relaxed_in": "r²SCAN", "starting_structure": "a measured one from the Crystallography Open Database"}, "ground_state": {"method": "r²SCAN", "program": "dft", "energy_above_hull_meV_per_atom": 0, "magnetic_order": "none"}, "run_times": {"this_property": ["r²SCAN relaxation in a fixed cell for the elastic constants, 5 runs (70 atoms, 3×3×3 k-mesh): from 19 s (3 steps) to 98 s (6 steps) on 16 vCPUs, summing to 5.8 min."]}}